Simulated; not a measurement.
{"formula": "Li2AgBi3Se6", "space_group": "C2/m", "property": "orbital make-up of the electronic states", "method": {"name": "r²SCAN, with Löwdin's projections of the states", "program": "our DFT code", "known_error": "In our tests on 61 crystals, our DFT code and VASP agreed within 0.05 eV on a centre and 1 point on a share nine times in ten, but another choice of orbitals often changes a share by 10 to 60% of itself, and typically moves a centre by 0.1 eV, or by 0.3 for an early metal's d and 0.7 for a metal's p."}, "notes": ["Our DFT code projects the states on free atoms' orbitals, made orthogonal by Löwdin's method, and our own script averages over energy, so counts and shares are approximate.", "A shell's centre is the mean energy of the middle 80% of its filled states, over all its element's atoms, and its marks are the means around their 10% and 90% points. Its count includes its share of the bonds, so a formally empty shell has one too.", "Energies are from the valence-band top, and states are counted down to −12 eV, or −17 for Bi 6s, Bi 6p and Se 4p. A shell may have gaps between its marks, so its centre is a mean and needn't be a level. Weight in a distant band can pull a mark far out, and the centre too.", "The shares of the highest filled and the lowest empty state are means over any states that are degenerate with them. Those within 0.3 eV can differ, since a flatter band nearby can outweigh that state.", "The rest of the states lies in shells that aren't named, such as most elements' outer s, or in no orbital, as between the atoms. Most metals' empty p shells aren't projected on, so their neighbours' counts and shares take in part of that weight.", "These states are calculated without spin–orbit coupling, which would split Bi 6p and Se 4p, and could mix or swap the make-up of the band edges.", "The remaining notes are on the crystal's structure and ground state.", "r²SCAN puts Cu's and Ag's filled d levels too high, so such a compound's gap is typically 0.6 to 1.1 eV too narrow, and can close.", "With spin–orbit coupling a gap in r²SCAN is usually too narrow, so it needn't be nearer the real one than the gap without."], "structure": {"cell": {"a": 17.895, "b": 4.133, "c": 8.149, "beta": 102.08}, "sites": [["Li", "4i", 0.3341, 0, 0.6678], ["Ag", "2a", 0, 0, 0], ["Bi", "2c", 0, 0, 0.5], ["Bi", "4i", 0.3326, 0, 0.1662], ["Se", "4i", 0.1673, 0, 0.0952], ["Se", "4i", 0.169, 0, 0.5792], ["Se", "4i", 0.4951, 0, 0.7562]], "relaxed_in": "r²SCAN", "starting_structure": "a calculated one from the Alexandria database"}, "values": {"filled_shells": {"Ag 4d": {"electrons_per_atom": 9.9, "centre_eV": -3.5, "lower_mark_eV": -4.4, "upper_mark_eV": -2.0}, "Bi 6s": {"electrons_per_atom": 2.0, "centre_eV": -10.56, "lower_mark_eV": -13.8, "upper_mark_eV": -3.9}, "Bi 6p": {"electrons_per_atom": 2.3, "centre_eV": null, "lower_mark_eV": null, "upper_mark_eV": -2.0}, "Se 4p": {"electrons_per_atom": 4.7, "centre_eV": -2.6, "lower_mark_eV": -4.9, "upper_mark_eV": -1.0}}, "shares_within_0.3_eV_of_the_valence_band_top_percent": {"Se 4p": 74, "Ag 4d": 12, "Bi 6s": 9, "Bi 6p": 3, "the rest": 2}, "shares_within_0.3_eV_of_the_conduction_band_bottom_percent": {"Bi 6p": 60, "Se 4p": 11, "the rest": 28}, "shares_of_the_highest_filled_state_percent": {"Se 4p": 72, "Ag 4d": 15, "Bi 6s": 9, "Bi 6p": 2, "the rest": 2}, "shares_of_the_lowest_empty_state_percent": {"Bi 6p": 65, "Se 4p": 3, "the rest": 33}}, "ground_state": {"method": "r²SCAN", "program": "our DFT code", "energy_above_hull_meV_per_atom": 0, "magnetic_order": "none"}, "notes_on_the_results": {"notes": ["Part of Bi 6p lies far down, among the s bands, which pull its lower mark down to −11.0 eV, and can pull its centre too, which comes out at −4.26 eV, so neither is given as a value."]}, "run_times": {"this_property": ["Our DFT code, r²SCAN single point with density of states (12 atoms, 144 k-points, 1,372-point k-mesh for the density of states): 92 s on 16 vCPUs (Intel Xeon)."]}}